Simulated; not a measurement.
{"formula": "C4H14MnN8O6", "space_group": "P-1", "property": "surface energy and band edges", "of": {"face": "(1 2 1)", "termination": "H, with H at 0.16 Å, O at 0.66 Å, H at 1.43 Å and CHNO2 at 2.34 Å beneath it as cut"}, "method": {"name": "r²SCAN+rVV10 on a slab, with HSE06 for the band edges that are marked so", "program": "dft", "known_error": "Magnets with a gap are untested, and on ten faces of other crystals ionisation energies were on average 0.8 eV too low in r²SCAN and 0.4 eV off in HSE06, and up to 1.7 and 1.1 too low."}, "notes": ["The slab was started in the crystal's magnetic order, and no other was tried at the face.", "Layers, chains or molecules can stay where the learned potential left them, with forces under the limit, so the outer atoms' moves are unsure.", "The moments are sizes, for each element's outermost atoms, however deep those lie. Each is within a sphere whose radius is about 0.4 of its atom's shortest bond, so a change in that bond at the face changes the value by that alone.", "The cut isn't flat, but goes round some atoms.", "The slab's atoms weren't shaken in DFT, so any distortion that orders the orbitals at the face may have been missed. In our tests with a U on six faces whose ions have a choice of orbitals, shaking lowered two surface energies, by 12 and 23%.", "The slab is bare and stoichiometric. A learned potential (PET-OMat) chose its cut and starting positions, from which r²SCAN+rVV10 relaxed it, with its middle held. A reconstruction may have been missed.", "The remaining notes are on the crystal's structure and ground state.", "Without a U, the gap in r²SCAN+rVV10 of a compound with moments on an open d shell can be several times too narrow.", "r²SCAN+rVV10 can choose the wrong magnetic order, or give one to a crystal that really has none."], "caution": "Some of these results are doubtful; see the notes after them.", "values": {"surface_energy_J_per_m2": 0.24, "ionisation_energy_eV": 4.26, "electron_affinity_eV": 3.77, "ionisation_energy_hse06_eV": 5.54, "electron_affinity_hse06_eV": 3.4, "gap_at_face_eV": 0.49, "tensile_surface_stress_averaged_over_directions_N_per_m": 0.7, "outer_atoms_move_out_from_slab_middle_A": {"H": -0.02}, "moment_within_spheres_of_topmost_atoms_μB": {"Mn": 4.15}, "their_moment_within_spheres_in_the_crystal_μB": {"Mn": 4.17}}, "structure": {"cell": {"a": 6.214, "b": 7.186, "c": 7.881, "alpha": 71.02, "beta": 74.94, "gamma": 69.89}, "sites": [["Mn", "1a", 0, 0, 0], ["C", "2i", 0.1387, 0.7059, 0.3706], ["C", "2i", 0.208, 0.1317, 0.555], ["O", "2i", 0.1432, 0.1863, 0.069], ["O", "2i", 0.3572, 0.7915, 0.9362], ["O", "2i", 0.3315, 0.4672, 0.8327], ["N", "2i", 0.0473, 0.1672, 0.7042], ["N", "2i", 0.0989, 0.6667, 0.5517], ["N", "2i", 0.1232, 0.2295, 0.3997], ["N", "2i", 0.4294, 0.0067, 0.5737], ["H", "2i", 0.1466, 0.1966, 0.1912], ["H", "2i", 0.1893, 0.304, 0.9783], ["H", "2i", 0.3049, 0.6398, 0.2959], ["H", "2i", 0.2541, 0.5312, 0.7219], ["H", "2i", 0.3211, 0.5833, 0.8764], ["H", "2i", 0.4703, 0.7364, 0.0187], ["H", "2i", 0.4307, 0.8609, 0.8162]], "relaxed_in": "r²SCAN+rVV10", "starting_structure": "a measured one from the Crystallography Open Database", "slab": {"atoms": 165, "thickness_A": 17.4, "surface_cell": {"a": 8.68, "b": 10.5, "gamma": 77.0}}}, "ground_state": {"method": "r²SCAN+rVV10", "program": "dft", "energy_above_hull_meV_per_atom": 185, "magnetic_order": "ferromagnetic", "kind_of_order_is_decided_in_this_method": false}, "notes_on_the_results": {"notes": ["Relaxing moves H atoms by up to 1.9 Å, so the values are of a face that has rearranged, and may no longer end as it was cut.", "The cut breaks only hydrogen bonds, 4.5 H···O (1.67 to 1.80 Å) and 2.3 H···N (1.70 Å) per nm², for the two new faces together.", "Another cut of this face gives 0.22 J/m².", "The remaining notes are on the crystal's structure and ground state.", "The magnetic order is undecided, since the lowest states are too close to rank with confidence.", "The gap depends on the order: in r²SCAN+rVV10 and on the same k-points, another state, with opposed spins and no net moment, has a gap that is 0.08 eV wider.", "With one of its ions in another spin state, the crystal lies lower than in the state to which the values belong."]}, "run_times": {"this_property": ["The learned potential PET-OMat, first guess at the structure, which DFT may not use (33 atoms): 21 s on 4 vCPUs (AMD EPYC).", "The learned potential PET-OMat, screening and relaxations of candidate slabs, 5 runs: from 9 s (at most 96 atoms) to 26 min (at most 200 atoms, 10 faces) on 16 vCPUs (AMD EPYC), summing to 44 min.", "r²SCAN+rVV10 relaxation in a fixed cell, 8 runs (spin-polarised, cell with vacuum): from 81 s (66 atoms, 12 k-points, 11 steps) to 4.0 min (165 atoms, 9 k-points, 10 steps) on 16 vCPUs (AMD EPYC), summing to 19 min.", "r²SCAN+rVV10 single point, 15 runs (spin-polarised): from 18 s (33 atoms, 112 k-points) to 1.9 min (165 atoms, 12 k-points, cell with vacuum) on 16 vCPUs (AMD EPYC), summing to 13 min.", "r²SCAN+rVV10 single point with band energies, 6 runs (spin-polarised): from 8 s (33 atoms, 24 k-points, bands at 1 k-point) to 3.6 min (165 atoms, 12 k-points, bands at 17 k-points, cell with vacuum) on 16 vCPUs (AMD EPYC), summing to 12 min.", "HSE06 single point with band energies (33 atoms, 24 k-points, bands at 5 k-points, spin-polarised): 44 s on 16 vCPUs (AMD EPYC).", "HSE06 single point, 4 runs (spin-polarised, cell with vacuum): from 2.5 min to 3.6 min (both of those: 99 atoms, 4 k-points) on 16 vCPUs (AMD EPYC), summing to 12 min.", "Together these used 27 vCPU-hours.", "These runs were for 4 cuts of its faces together."]}}